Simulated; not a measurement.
{"material": "amorphous Hf₀.₇Si₀.₃O₁.₇₁N₀.₁₉ on 4H-SiC", "family": "amorphous insulators on GaN and silicon carbide", "design": {"channel": "4H-SiC", "host": "Hf", "guest": "Si", "share": 0.3, "nitrogen": 0.1}, "what": "one periodic stack of amorphous Hf₀.₇Si₀.₃O₁.₇₁N₀.₁₉ and 4H-SiC(0001), with two interfaces", "formula": "Hf24C120H24N8O68Si130", "method": "Quenched from the melt with the learned potential PET-MAD, and partly relaxed in r²SCAN with the channel's inner planes held. The barriers use this stack's line-up, HSE06 edges for the channel, and dielectric-dependent PBE0 edges for the vibrating glass. The channel is two mirrored halves, whose backs are capped with hydrogen and face each other across a gap.", "check_against_measurements": {"summary": "Barriers for holes were compared with 18 photoemission values from three groups, mostly of simple oxides on GaN. A change of insulator within one group's values was 0.63 eV off, against 1.03 eV for predicting no change, but among the metal oxides alone it was hardly better than predicting no change. Barriers for electrons failed the same check (1.6 eV off, no better than no change), and oxynitrides, the interface's own dipole and the other properties are unchecked.", "properties": {"barrier for holes": {"bar": "missed, with an error in a change of 0.63 eV, where 0.5 was allowed and predicting no change gives 1.03", "least_change_taken_as_resolved": "0.65 eV"}}, "failed": {"barrier for electrons": "an error in a change of 1.63 eV, against a bar of 0.50 and 1.60 for predicting no change"}}, "known_limit": "Against 12 measured cases on GaN and SiC, ten of this method's conduction edges were within about 0.8 eV, as often high as low. MgO's was about 3 eV too low, and that of an oxide of Al and Ti 1.5 eV too high. So a change in the barrier for electrons between insulators was no better than predicting none.", "caveats": ["By our own rule, a cell is partly crystallised if its cations' strongest Bragg peak is over half a perfect crystal's. Glassy ones have 0.15 to 0.4 of it, and some lie between.", "The hybrid's gaps of these glasses can miss those of real films by about 2 eV either way. Silica's is 9.9 eV against a measured 8.9 (Afanas'ev and Stesmans, 2000), and MgO's barriers on GaN are 2.3 eV for holes and 0.1 for electrons, against a measured 1.2 and 2.8 (Supardan and colleagues, 2019)."], "against_photoemission": "This very pair wasn't compared. In the check's HfO₂ on 4H-SiC, the insulator's conduction edge over the channel's valence edge is 0.23 eV above one group's measured value, and the barrier for holes is 0.57 eV above one group's measured value. Nitrogen moves the valence edge, and this design may miss by another amount.", "quench_ps": 13.8, "partly_crystallised": false, "strongest_bragg_peak_of_the_cations": 0.325, "barriers_ev": {"electrons": 1.429, "holes": 1.563}, "r2scan_gap_at_one_k_point_ev": 2.284, "largest_force_left_ev_angstrom": 0.052, "structure_from_learned_potential": {"lattice_angstrom": [[9.228, 5.328, 0.0], [-9.228, 5.328, 0.0], [0.0, 0.0, 45.19]], "sites_fractional": [["Si", 0.9927, 0.4981, 0.6071], ["Si", 0.1638, 0.8345, 0.5998], ["Si", 0.9994, 0.0098, 0.6048], ["Si", 0.1655, 0.3367, 0.6066], ["Si", 0.3353, 0.6651, 0.6087], ["Si", 0.329, 0.1721, 0.6078], ["Si", 0.4955, 0.4983, 0.6082], ["Si", 0.6668, 0.8378, 0.6067], ["Si", 0.4941, 0.9991, 0.6087], ["Si", 0.6633, 0.333, 0.6065], ["Si", 0.8265, 0.6662, 0.6069], ["Si", 0.8315, 0.1674, 0.6052], ["C", 0.1659, 0.6665, 0.5944], ["C", 0.3306, 0.0031, 0.5935], ["C", 0.1667, 0.1713, 0.5915], ["C", 0.3328, 0.5017, 0.5926], ["C", 0.4967, 0.8346, 0.594], ["C", 0.4969, 0.3338, 0.593], ["C", 0.6617, 0.6669, 0.5934], ["C", 0.8314, 0.0009, 0.5912], ["C", 0.661, 0.1644, 0.5931], ["C", 0.8298, 0.5017, 0.5926], ["C", 0.9963, 0.8354, 0.5935], ["C", 0.9984, 0.3358, 0.5925], ["Si", 0.1669, 0.6659, 0.5507], ["Si", 0.3338, 0.0014, 0.5505], ["Si", 0.1672, 0.1684, 0.5504], ["Si", 0.3339, 0.5004, 0.5511], ["Si", 0.4997, 0.8336, 0.5515], ["Si", 0.4991, 0.3338, 0.5512], ["Si", 0.6649, 0.6659, 0.5513], ["Si", 0.8329, 0.0003, 0.5502], ["Si", 0.6652, 0.1657, 0.5511], ["Si", 0.832, 0.4997, 0.5509], ["Si", 0.9989, 0.8336, 0.5502], ["Si", 0.9997, 0.3336, 0.5508], ["C", 0.1667, 0.5, 0.5369], ["C", 0.3333, 0.8333, 0.5369], ["C", 0.1667, 1.0, 0.5369], ["C", 0.3333, 0.3333, 0.5369], ["C", 0.5, 0.6667, 0.5369], ["C", 0.5, 0.1667, 0.5369], ["C", 0.6667, 0.5, 0.5369], ["C", 0.8333, 0.8333, 0.5369], ["C", 0.6667, 1.0, 0.5369], ["C", 0.8333, 0.3333, 0.5369], ["C", 0.0, 0.6667, 0.5369], ["C", 0.0, 0.1667, 0.5369], ["Si", 0.1667, 0.5, 0.495], ["Si", 0.3333, 0.8333, 0.495], ["Si", 0.1667, 1.0, 0.495], ["Si", 0.3333, 0.3333, 0.495], ["Si", 0.5, 0.6667, 0.495], ["Si", 0.5, 0.1667, 0.495], ["Si", 0.6667, 0.5, 0.495], ["Si", 0.8333, 0.8333, 0.495], ["Si", 0.6667, 1.0, 0.495], ["Si", 0.8333, 0.3333, 0.495], ["Si", 0.0, 0.6667, 0.495], ["Si", 0.0, 0.1667, 0.495], ["C", 0.1667, 0.6667, 0.481], ["C", 0.3333, 0.0, 0.481], ["C", 0.1667, 0.1667, 0.481], ["C", 0.3333, 0.5, 0.481], ["C", 0.5, 0.8333, 0.481], ["C", 0.5, 0.3333, 0.481], ["C", 0.6667, 0.6667, 0.481], ["C", 0.8333, 0.0, 0.481], ["C", 0.6667, 0.1667, 0.481], ["C", 0.8333, 0.5, 0.481], ["C", 0.0, 0.8333, 0.481], ["C", 0.0, 0.3333, 0.481], ["Si", 0.1667, 0.6667, 0.4393], ["Si", 0.3333, 0.0, 0.4393], ["Si", 0.1667, 0.1667, 0.4393], ["Si", 0.3333, 0.5, 0.4393], ["Si", 0.5, 0.8333, 0.4393], ["Si", 0.5, 0.3333, 0.4393], ["Si", 0.6667, 0.6667, 0.4393], ["Si", 0.8333, 0.0, 0.4393], ["Si", 0.6667, 0.1667, 0.4393], ["Si", 0.8333, 0.5, 0.4393], ["Si", 0.0, 0.8333, 0.4393], ["Si", 0.0, 0.3333, 0.4393], ["C", 1.0, 0.5, 0.4255], ["C", 0.1667, 0.8333, 0.4255], ["C", 0.0, 0.0, 0.4255], ["C", 0.1667, 0.3333, 0.4255], ["C", 0.3333, 0.6667, 0.4255], ["C", 0.3333, 0.1667, 0.4255], ["C", 0.5, 0.5, 0.4255], ["C", 0.6667, 0.8333, 0.4255], ["C", 0.5, 1.0, 0.4255], ["C", 0.6667, 0.3333, 0.4255], ["C", 0.8333, 0.6667, 0.4255], ["C", 0.8333, 0.1667, 0.4255], ["Si", 1.0, 0.5, 0.3836], ["Si", 0.1667, 0.8333, 0.3836], ["Si", 0.0, 0.0, 0.3836], ["Si", 0.1667, 0.3333, 0.3836], ["Si", 0.3333, 0.6667, 0.3836], ["Si", 0.3333, 0.1667, 0.3836], ["Si", 0.5, 0.5, 0.3836], ["Si", 0.6667, 0.8333, 0.3836], ["Si", 0.5, 1.0, 0.3836], ["Si", 0.6667, 0.3333, 0.3836], ["Si", 0.8333, 0.6667, 0.3836], ["Si", 0.8333, 0.1667, 0.3836], ["C", 0.1667, 0.6667, 0.3696], ["C", 0.3333, 0.0, 0.3696], ["C", 0.1667, 0.1667, 0.3696], ["C", 0.3333, 0.5, 0.3696], ["C", 0.5, 0.8333, 0.3696], ["C", 0.5, 0.3333, 0.3696], ["C", 0.6667, 0.6667, 0.3696], ["C", 0.8333, 0.0, 0.3696], ["C", 0.6667, 0.1667, 0.3696], ["C", 0.8333, 0.5, 0.3696], ["C", 0.0, 0.8333, 0.3696], ["C", 0.0, 0.3333, 0.3696], ["H", 0.1667, 0.6667, 0.3459], ["H", 0.3333, 0.0, 0.3459], ["H", 0.1667, 0.1667, 0.3459], ["H", 0.3333, 0.5, 0.3459], ["H", 0.5, 0.8333, 0.3459], ["H", 0.5, 0.3333, 0.3459], ["H", 0.6667, 0.6667, 0.3459], ["H", 0.8333, 0.0, 0.3459], ["H", 0.6667, 0.1667, 0.3459], ["H", 0.8333, 0.5, 0.3459], ["H", 0.0, 0.8333, 0.3459], ["H", 0.0, 0.3333, 0.3459], ["Si", 0.0003, 0.494, 0.9994], ["Si", 0.1656, 0.8344, 0.9978], ["Si", 0.0, 0.006, 0.0014], ["Si", 0.1665, 0.3338, 0.9999], ["Si", 0.3348, 0.6694, 0.0001], ["Si", 0.3341, 0.1691, 0.9984], ["Si", 0.4973, 0.4993, 0.0001], ["Si", 0.6691, 0.8374, 0.002], ["Si", 0.5076, 0.0042, 0.9993], ["Si", 0.6711, 0.3381, 0.9988], ["Si", 0.8361, 0.6678, 0.0004], ["Si", 0.8313, 0.1664, 0.0022], ["C", 0.1652, 0.6667, 0.0123], ["C", 0.3355, 0.0009, 0.0113], ["C", 0.1696, 0.1691, 0.0141], ["C", 0.3328, 0.5013, 0.0141], ["C", 0.5009, 0.8358, 0.0146], ["C", 0.5017, 0.3346, 0.0129], ["C", 0.6673, 0.6666, 0.0132], ["C", 0.8332, 0.0022, 0.0159], ["C", 0.6675, 0.1713, 0.0144], ["C", 0.8372, 0.5025, 0.0136], ["C", 0.001, 0.836, 0.0134], ["C", 0.0, 0.3313, 0.0145], ["Si", 0.1661, 0.6668, 0.055], ["Si", 0.3336, 0.0, 0.0547], ["Si", 0.1676, 0.1674, 0.0557], ["Si", 0.3332, 0.5001, 0.0557], ["Si", 0.5, 0.8339, 0.0559], ["Si", 0.5001, 0.3333, 0.0552], ["Si", 0.6666, 0.6663, 0.0557], ["Si", 0.8333, 0.0006, 0.0567], ["Si", 0.6665, 0.1676, 0.0559], ["Si", 0.8341, 0.5004, 0.0555], ["Si", 0.0005, 0.8336, 0.0555], ["Si", 0.0001, 0.3331, 0.056], ["C", 0.1667, 0.5, 0.0695], ["C", 0.3333, 0.8333, 0.0695], ["C", 0.1667, 1.0, 0.0695], ["C", 0.3333, 0.3333, 0.0695], ["C", 0.5, 0.6667, 0.0695], ["C", 0.5, 0.1667, 0.0695], ["C", 0.6667, 0.5, 0.0695], ["C", 0.8333, 0.8333, 0.0695], ["C", 0.6667, 1.0, 0.0695], ["C", 0.8333, 0.3333, 0.0695], ["C", 0.0, 0.6667, 0.0695], ["C", 0.0, 0.1667, 0.0695], ["Si", 0.1667, 0.5, 0.1114], ["Si", 0.3333, 0.8333, 0.1114], ["Si", 0.1667, 1.0, 0.1114], ["Si", 0.3333, 0.3333, 0.1114], ["Si", 0.5, 0.6667, 0.1114], ["Si", 0.5, 0.1667, 0.1114], ["Si", 0.6667, 0.5, 0.1114], ["Si", 0.8333, 0.8333, 0.1114], ["Si", 0.6667, 1.0, 0.1114], ["Si", 0.8333, 0.3333, 0.1114], ["Si", 0.0, 0.6667, 0.1114], ["Si", 0.0, 0.1667, 0.1114], ["C", 0.1667, 0.6667, 0.1254], ["C", 0.3333, 0.0, 0.1254], ["C", 0.1667, 0.1667, 0.1254], ["C", 0.3333, 0.5, 0.1254], ["C", 0.5, 0.8333, 0.1254], ["C", 0.5, 0.3333, 0.1254], ["C", 0.6667, 0.6667, 0.1254], ["C", 0.8333, 0.0, 0.1254], ["C", 0.6667, 0.1667, 0.1254], ["C", 0.8333, 0.5, 0.1254], ["C", 0.0, 0.8333, 0.1254], ["C", 0.0, 0.3333, 0.1254], ["Si", 0.1667, 0.6667, 0.1672], ["Si", 0.3333, 0.0, 0.1672], ["Si", 0.1667, 0.1667, 0.1672], ["Si", 0.3333, 0.5, 0.1672], ["Si", 0.5, 0.8333, 0.1672], ["Si", 0.5, 0.3333, 0.1672], ["Si", 0.6667, 0.6667, 0.1672], ["Si", 0.8333, 0.0, 0.1672], ["Si", 0.6667, 0.1667, 0.1672], ["Si", 0.8333, 0.5, 0.1672], ["Si", 0.0, 0.8333, 0.1672], ["Si", 0.0, 0.3333, 0.1672], ["C", 1.0, 0.5, 0.181], ["C", 0.1667, 0.8333, 0.181], ["C", 0.0, 0.0, 0.181], ["C", 0.1667, 0.3333, 0.181], ["C", 0.3333, 0.6667, 0.181], ["C", 0.3333, 0.1667, 0.181], ["C", 0.5, 0.5, 0.181], ["C", 0.6667, 0.8333, 0.181], ["C", 0.5, 1.0, 0.181], ["C", 0.6667, 0.3333, 0.181], ["C", 0.8333, 0.6667, 0.181], ["C", 0.8333, 0.1667, 0.181], ["Si", 1.0, 0.5, 0.2229], ["Si", 0.1667, 0.8333, 0.2229], ["Si", 0.0, 0.0, 0.2229], ["Si", 0.1667, 0.3333, 0.2229], ["Si", 0.3333, 0.6667, 0.2229], ["Si", 0.3333, 0.1667, 0.2229], ["Si", 0.5, 0.5, 0.2229], ["Si", 0.6667, 0.8333, 0.2229], ["Si", 0.5, 1.0, 0.2229], ["Si", 0.6667, 0.3333, 0.2229], ["Si", 0.8333, 0.6667, 0.2229], ["Si", 0.8333, 0.1667, 0.2229], ["C", 0.1667, 0.6667, 0.2368], ["C", 0.3333, 0.0, 0.2368], ["C", 0.1667, 0.1667, 0.2368], ["C", 0.3333, 0.5, 0.2368], ["C", 0.5, 0.8333, 0.2368], ["C", 0.5, 0.3333, 0.2368], ["C", 0.6667, 0.6667, 0.2368], ["C", 0.8333, 0.0, 0.2368], ["C", 0.6667, 0.1667, 0.2368], ["C", 0.8333, 0.5, 0.2368], ["C", 0.0, 0.8333, 0.2368], ["C", 0.0, 0.3333, 0.2368], ["H", 0.1667, 0.6667, 0.2605], ["H", 0.3333, 0.0, 0.2605], ["H", 0.1667, 0.1667, 0.2605], ["H", 0.3333, 0.5, 0.2605], ["H", 0.5, 0.8333, 0.2605], ["H", 0.5, 0.3333, 0.2605], ["H", 0.6667, 0.6667, 0.2605], ["H", 0.8333, 0.0, 0.2605], ["H", 0.6667, 0.1667, 0.2605], ["H", 0.8333, 0.5, 0.2605], ["H", 0.0, 0.8333, 0.2605], ["H", 0.0, 0.3333, 0.2605], ["Si", 0.9192, 0.206, 0.7696], ["Hf", 0.7144, 0.8972, 0.88], ["O", 0.9868, 0.6751, 0.6954], ["O", 0.7504, 0.6293, 0.8014], ["N", 0.6776, 0.8496, 0.9639], ["O", 0.0235, 0.3744, 0.7809], ["O", 0.3931, 0.1051, 0.8324], ["O", 0.3385, 0.6494, 0.6447], ["O", 0.9859, 0.0112, 0.966], ["O", 0.243, 0.3807, 0.7562], ["N", 0.4273, 0.4055, 0.7956], ["Hf", 0.5653, 0.64, 0.8047], ["O", 0.9697, 0.1203, 0.792], ["Si", 0.6776, 0.9338, 0.7658], ["N", 0.6875, 0.7359, 0.9099], ["N", 0.7345, 0.1201, 0.7649], ["Hf", 0.8586, 0.8455, 0.9392], ["O", 0.078, 0.9245, 0.8184], ["O", 0.8042, 0.9216, 0.7478], ["O", 0.7838, 0.2186, 0.6921], ["N", 0.1605, 0.3314, 0.9619], ["O", 0.5624, 0.3004, 0.7477], ["Hf", 0.3766, 0.8268, 0.8868], ["O", 0.4133, 0.5095, 0.9105], ["O", 0.8954, 0.4118, 0.7313], ["O", 0.6179, 0.6955, 0.7], ["O", 0.1023, 0.4517, 0.6911], ["Hf", 0.2519, 0.9108, 0.8217], ["O", 0.5719, 0.9413, 0.6921], ["O", 0.3485, 0.678, 0.9643], ["Hf", 0.4436, 0.394, 0.7486], ["O", 0.6569, 0.8551, 0.798], ["O", 0.4086, 0.3842, 0.7014], ["O", 0.9244, 0.6036, 0.846], ["O", 0.5418, 0.8782, 0.9188], ["O", 0.831, 0.1622, 0.6407], ["O", 0.8684, 0.9171, 0.6912], ["O", 0.2596, 0.6148, 0.8927], ["O", 0.9882, 0.4632, 0.9633], ["Si", 0.4519, 0.9807, 0.6813], ["Hf", 0.5941, 0.5385, 0.8839], ["O", 0.8213, 0.6773, 0.6427], ["N", 0.5098, 0.8244, 0.7485], ["Si", 0.1318, 0.8379, 0.6981], ["O", 0.1015, 0.9126, 0.7266], ["Hf", 0.0264, 0.0708, 0.8289], ["O", 0.7158, 0.4705, 0.6914], ["O", 0.679, 0.8572, 0.6423], ["O", 0.657, 0.3313, 0.6422], ["O", 0.2171, 0.7771, 0.8555], ["Hf", 0.119, 0.4584, 0.7355], ["Hf", 0.0549, 0.5691, 0.8722], ["O", 0.6411, 0.4454, 0.8456], ["Si", 0.6705, 0.9939, 0.9461], ["Hf", 0.8491, 0.4972, 0.935], ["O", 0.4026, 0.3278, 0.8795], ["Hf", 0.9939, 0.0229, 0.7249], ["O", 0.2959, 0.9241, 0.9108], ["O", 0.1323, 0.1515, 0.6922], ["O", 0.4987, 0.1426, 0.695], ["O", 0.9373, 0.3988, 0.9064], ["Hf", 0.2242, 0.4122, 0.8007], ["O", 0.8178, 0.1528, 0.9651], ["O", 0.9806, 0.4982, 0.6425], ["Hf", 0.5009, 0.6805, 0.9387], ["O", 0.3582, 0.6333, 0.7948], ["Si", 0.3523, 0.7505, 0.7699], ["O", 0.7348, 0.711, 0.8536], ["O", 0.2946, 0.8602, 0.6952], ["O", 0.4475, 0.5528, 0.8468], ["N", 0.3187, 0.1735, 0.6458], ["O", 0.3322, 0.1827, 0.9623], ["O", 0.4681, 0.99, 0.6448], ["O", 0.7074, 0.4745, 0.9059], ["Hf", 0.7612, 0.0154, 0.6722], ["O", 0.2013, 0.654, 0.7528], ["O", 0.4848, 0.4855, 0.6452], ["O", 0.154, 0.8333, 0.9616], ["O", 0.8028, 0.0479, 0.9186], ["O", 0.0408, 0.914, 0.9165], ["Si", 0.5152, 0.6926, 0.7266], ["O", 0.6927, 0.3579, 0.9632], ["Hf", 0.505, 0.3156, 0.6719], ["Si", 0.151, 0.0817, 0.662], ["O", 0.0102, 0.0378, 0.6404], ["O", 0.5565, 0.6084, 0.7537], ["O", 0.892, 0.0335, 0.8606], ["O", 0.5436, 0.0144, 0.9635], ["O", 0.1751, 0.3447, 0.6424], ["Hf", 0.2621, 0.4255, 0.872], ["O", 0.3496, 0.5905, 0.7143], ["O", 0.1229, 0.4621, 0.8464], ["O", 0.342, 0.8752, 0.7878], ["O", 0.8421, 0.6704, 0.9624], ["N", 0.2047, 0.2668, 0.836], ["Hf", 0.308, 0.4892, 0.6722], ["O", 0.1378, 0.2784, 0.9057], ["O", 0.5456, 0.8868, 0.8606], ["O", 0.1213, 0.9168, 0.668], ["Hf", 0.9853, 0.2757, 0.9336], ["Si", 0.7814, 0.6032, 0.8347], ["Hf", 0.7907, 0.6847, 0.6844], ["O", 0.9909, 0.2097, 0.7369], ["Hf", 0.3057, 0.3168, 0.9363], ["O", 0.0376, 0.6737, 0.9132], ["Si", 0.1381, 0.8427, 0.9256], ["Hf", 0.6937, 0.2361, 0.7317], ["O", 0.4829, 0.499, 0.9633], ["Hf", 0.4232, 0.3013, 0.8347], ["Hf", 0.9033, 0.4359, 0.6828]]}, "structure_after_r2scan": {"lattice_angstrom": [[9.228, 5.328, 0.0], [-9.228, 5.328, 0.0], [0.0, 0.0, 45.19]], "sites_fractional": [["Si", 0.9936, 0.4944, 0.6075], ["Si", 0.1655, 0.8324, 0.6005], ["Si", 0.0016, 0.0061, 0.6048], ["Si", 0.1667, 0.3336, 0.6065], ["Si", 0.3368, 0.6628, 0.6081], ["Si", 0.3317, 0.1691, 0.6073], ["Si", 0.4976, 0.4954, 0.608], ["Si", 0.6692, 0.8346, 0.6065], ["Si", 0.4964, 0.9947, 0.6078], ["Si", 0.6649, 0.3294, 0.6059], ["Si", 0.8287, 0.6631, 0.6066], ["Si", 0.8331, 0.1641, 0.6054], ["C", 0.1665, 0.6641, 0.5947], ["C", 0.3327, 0.0, 0.5931], ["C", 0.1679, 0.1685, 0.5914], ["C", 0.3341, 0.499, 0.5925], ["C", 0.4991, 0.8312, 0.5934], ["C", 0.4991, 0.3319, 0.5926], ["C", 0.6637, 0.6644, 0.5933], ["C", 0.8337, 0.9986, 0.5912], ["C", 0.6633, 0.1615, 0.5928], ["C", 0.8317, 0.499, 0.5925], ["C", 0.9981, 0.8327, 0.5932], ["C", 0.9995, 0.333, 0.5925], ["Si", 0.1669, 0.6657, 0.5508], ["Si", 0.3338, 0.0007, 0.5504], ["Si", 0.1673, 0.168, 0.5505], ["Si", 0.3342, 0.4999, 0.5511], ["Si", 0.5002, 0.8328, 0.5513], ["Si", 0.4993, 0.3334, 0.5511], ["Si", 0.6652, 0.6654, 0.5513], ["Si", 0.8334, 0.0, 0.5503], ["Si", 0.6658, 0.1651, 0.5511], ["Si", 0.8324, 0.4992, 0.5509], ["Si", 0.9992, 0.8332, 0.5502], ["Si", 0.9997, 0.333, 0.551], ["C", 0.1667, 0.5, 0.5369], ["C", 0.3333, 0.8333, 0.5369], ["C", 0.1667, 1.0, 0.5369], ["C", 0.3333, 0.3333, 0.5369], ["C", 0.5, 0.6667, 0.5369], ["C", 0.5, 0.1667, 0.5369], ["C", 0.6667, 0.5, 0.5369], ["C", 0.8333, 0.8333, 0.5369], ["C", 0.6667, 1.0, 0.5369], ["C", 0.8333, 0.3333, 0.5369], ["C", 0.0, 0.6667, 0.5369], ["C", 0.0, 0.1667, 0.5369], ["Si", 0.1667, 0.5, 0.495], ["Si", 0.3333, 0.8333, 0.495], ["Si", 0.1667, 1.0, 0.495], ["Si", 0.3333, 0.3333, 0.495], ["Si", 0.5, 0.6667, 0.495], ["Si", 0.5, 0.1667, 0.495], ["Si", 0.6667, 0.5, 0.495], ["Si", 0.8333, 0.8333, 0.495], ["Si", 0.6667, 1.0, 0.495], ["Si", 0.8333, 0.3333, 0.495], ["Si", 0.0, 0.6667, 0.495], ["Si", 0.0, 0.1667, 0.495], ["C", 0.1667, 0.6667, 0.481], ["C", 0.3333, 0.0, 0.481], ["C", 0.1667, 0.1667, 0.481], ["C", 0.3333, 0.5, 0.481], ["C", 0.5, 0.8333, 0.481], ["C", 0.5, 0.3333, 0.481], ["C", 0.6667, 0.6667, 0.481], ["C", 0.8333, 0.0, 0.481], ["C", 0.6667, 0.1667, 0.481], ["C", 0.8333, 0.5, 0.481], ["C", 0.0, 0.8333, 0.481], ["C", 0.0, 0.3333, 0.481], ["Si", 0.1667, 0.6667, 0.4393], ["Si", 0.3333, 0.0, 0.4393], ["Si", 0.1667, 0.1667, 0.4393], ["Si", 0.3333, 0.5, 0.4393], ["Si", 0.5, 0.8333, 0.4393], ["Si", 0.5, 0.3333, 0.4393], ["Si", 0.6667, 0.6667, 0.4393], ["Si", 0.8333, 0.0, 0.4393], ["Si", 0.6667, 0.1667, 0.4393], ["Si", 0.8333, 0.5, 0.4393], ["Si", 0.0, 0.8333, 0.4393], ["Si", 0.0, 0.3333, 0.4393], ["C", 1.0, 0.5, 0.4255], ["C", 0.1667, 0.8333, 0.4255], ["C", 0.0, 0.0, 0.4255], ["C", 0.1667, 0.3333, 0.4255], ["C", 0.3333, 0.6667, 0.4255], ["C", 0.3333, 0.1667, 0.4255], ["C", 0.5, 0.5, 0.4255], ["C", 0.6667, 0.8333, 0.4255], ["C", 0.5, 1.0, 0.4255], ["C", 0.6667, 0.3333, 0.4255], ["C", 0.8333, 0.6667, 0.4255], ["C", 0.8333, 0.1667, 0.4255], ["Si", 1.0, 0.5, 0.3836], ["Si", 0.1667, 0.8333, 0.3836], ["Si", 0.0, 0.0, 0.3836], ["Si", 0.1667, 0.3333, 0.3836], ["Si", 0.3333, 0.6667, 0.3836], ["Si", 0.3333, 0.1667, 0.3836], ["Si", 0.5, 0.5, 0.3836], ["Si", 0.6667, 0.8333, 0.3836], ["Si", 0.5, 1.0, 0.3836], ["Si", 0.6667, 0.3333, 0.3836], ["Si", 0.8333, 0.6667, 0.3836], ["Si", 0.8333, 0.1667, 0.3836], ["C", 0.1667, 0.6667, 0.3696], ["C", 0.3333, 0.0, 0.3696], ["C", 0.1667, 0.1667, 0.3696], ["C", 0.3333, 0.5, 0.3696], ["C", 0.5, 0.8333, 0.3696], ["C", 0.5, 0.3333, 0.3696], ["C", 0.6667, 0.6667, 0.3696], ["C", 0.8333, 0.0, 0.3696], ["C", 0.6667, 0.1667, 0.3696], ["C", 0.8333, 0.5, 0.3696], ["C", 0.0, 0.8333, 0.3696], ["C", 0.0, 0.3333, 0.3696], ["H", 0.1667, 0.6667, 0.3459], ["H", 0.3333, 0.0, 0.3459], ["H", 0.1667, 0.1667, 0.3459], ["H", 0.3333, 0.5, 0.3459], ["H", 0.5, 0.8333, 0.3459], ["H", 0.5, 0.3333, 0.3459], ["H", 0.6667, 0.6667, 0.3459], ["H", 0.8333, 0.0, 0.3459], ["H", 0.6667, 0.1667, 0.3459], ["H", 0.8333, 0.5, 0.3459], ["H", 0.0, 0.8333, 0.3459], ["H", 0.0, 0.3333, 0.3459], ["Si", 0.0018, 0.4942, 0.0002], ["Si", 0.1659, 0.835, 0.9984], ["Si", 0.9974, 0.0021, 0.0007], ["Si", 0.1675, 0.3332, 0.0006], ["Si", 0.3347, 0.669, 0.0002], ["Si", 0.3342, 0.1675, 0.9992], ["Si", 0.4968, 0.5009, 0.999], ["Si", 0.6657, 0.8353, 0.0005], ["Si", 0.5067, 0.004, 0.0002], ["Si", 0.6705, 0.3372, 0.9989], ["Si", 0.8358, 0.6672, 0.0003], ["Si", 0.8309, 0.1662, 0.003], ["C", 0.1658, 0.6672, 0.0126], ["C", 0.3353, 0.0003, 0.0121], ["C", 0.1676, 0.1659, 0.014], ["C", 0.3333, 0.5015, 0.0143], ["C", 0.5002, 0.8349, 0.0146], ["C", 0.5017, 0.3356, 0.0126], ["C", 0.667, 0.6666, 0.0126], ["C", 0.8313, 0.0001, 0.0153], ["C", 0.6674, 0.1715, 0.0149], ["C", 0.837, 0.502, 0.0136], ["C", 0.0005, 0.8348, 0.0135], ["C", 0.0003, 0.3307, 0.015], ["Si", 0.1663, 0.6669, 0.0551], ["Si", 0.3336, 0.9998, 0.0549], ["Si", 0.1668, 0.1664, 0.0556], ["Si", 0.3334, 0.5001, 0.0557], ["Si", 0.5, 0.8337, 0.0558], ["Si", 0.5003, 0.3338, 0.055], ["Si", 0.6663, 0.6664, 0.0553], ["Si", 0.8327, 0.9998, 0.0563], ["Si", 0.6664, 0.1677, 0.0561], ["Si", 0.8341, 0.5004, 0.0555], ["Si", 0.0002, 0.8334, 0.0555], ["Si", 0.0002, 0.3328, 0.0563], ["C", 0.1667, 0.5, 0.0695], ["C", 0.3333, 0.8333, 0.0695], ["C", 0.1667, 1.0, 0.0695], ["C", 0.3333, 0.3333, 0.0695], ["C", 0.5, 0.6667, 0.0695], ["C", 0.5, 0.1667, 0.0695], ["C", 0.6667, 0.5, 0.0695], ["C", 0.8333, 0.8333, 0.0695], ["C", 0.6667, 1.0, 0.0695], ["C", 0.8333, 0.3333, 0.0695], ["C", 0.0, 0.6667, 0.0695], ["C", 0.0, 0.1667, 0.0695], ["Si", 0.1667, 0.5, 0.1114], ["Si", 0.3333, 0.8333, 0.1114], ["Si", 0.1667, 1.0, 0.1114], ["Si", 0.3333, 0.3333, 0.1114], ["Si", 0.5, 0.6667, 0.1114], ["Si", 0.5, 0.1667, 0.1114], ["Si", 0.6667, 0.5, 0.1114], ["Si", 0.8333, 0.8333, 0.1114], ["Si", 0.6667, 1.0, 0.1114], ["Si", 0.8333, 0.3333, 0.1114], ["Si", 0.0, 0.6667, 0.1114], ["Si", 0.0, 0.1667, 0.1114], ["C", 0.1667, 0.6667, 0.1254], ["C", 0.3333, 0.0, 0.1254], ["C", 0.1667, 0.1667, 0.1254], ["C", 0.3333, 0.5, 0.1254], ["C", 0.5, 0.8333, 0.1254], ["C", 0.5, 0.3333, 0.1254], ["C", 0.6667, 0.6667, 0.1254], ["C", 0.8333, 0.0, 0.1254], ["C", 0.6667, 0.1667, 0.1254], ["C", 0.8333, 0.5, 0.1254], ["C", 0.0, 0.8333, 0.1254], ["C", 0.0, 0.3333, 0.1254], ["Si", 0.1667, 0.6667, 0.1672], ["Si", 0.3333, 0.0, 0.1672], ["Si", 0.1667, 0.1667, 0.1672], ["Si", 0.3333, 0.5, 0.1672], ["Si", 0.5, 0.8333, 0.1672], ["Si", 0.5, 0.3333, 0.1672], ["Si", 0.6667, 0.6667, 0.1672], ["Si", 0.8333, 0.0, 0.1672], ["Si", 0.6667, 0.1667, 0.1672], ["Si", 0.8333, 0.5, 0.1672], ["Si", 0.0, 0.8333, 0.1672], ["Si", 0.0, 0.3333, 0.1672], ["C", 1.0, 0.5, 0.181], ["C", 0.1667, 0.8333, 0.181], ["C", 0.0, 0.0, 0.181], ["C", 0.1667, 0.3333, 0.181], ["C", 0.3333, 0.6667, 0.181], ["C", 0.3333, 0.1667, 0.181], ["C", 0.5, 0.5, 0.181], ["C", 0.6667, 0.8333, 0.181], ["C", 0.5, 1.0, 0.181], ["C", 0.6667, 0.3333, 0.181], ["C", 0.8333, 0.6667, 0.181], ["C", 0.8333, 0.1667, 0.181], ["Si", 1.0, 0.5, 0.2229], ["Si", 0.1667, 0.8333, 0.2229], ["Si", 0.0, 0.0, 0.2229], ["Si", 0.1667, 0.3333, 0.2229], ["Si", 0.3333, 0.6667, 0.2229], ["Si", 0.3333, 0.1667, 0.2229], ["Si", 0.5, 0.5, 0.2229], ["Si", 0.6667, 0.8333, 0.2229], ["Si", 0.5, 1.0, 0.2229], ["Si", 0.6667, 0.3333, 0.2229], ["Si", 0.8333, 0.6667, 0.2229], ["Si", 0.8333, 0.1667, 0.2229], ["C", 0.1667, 0.6667, 0.2368], ["C", 0.3333, 0.0, 0.2368], ["C", 0.1667, 0.1667, 0.2368], ["C", 0.3333, 0.5, 0.2368], ["C", 0.5, 0.8333, 0.2368], ["C", 0.5, 0.3333, 0.2368], ["C", 0.6667, 0.6667, 0.2368], ["C", 0.8333, 0.0, 0.2368], ["C", 0.6667, 0.1667, 0.2368], ["C", 0.8333, 0.5, 0.2368], ["C", 0.0, 0.8333, 0.2368], ["C", 0.0, 0.3333, 0.2368], ["H", 0.1667, 0.6667, 0.2605], ["H", 0.3333, 0.0, 0.2605], ["H", 0.1667, 0.1667, 0.2605], ["H", 0.3333, 0.5, 0.2605], ["H", 0.5, 0.8333, 0.2605], ["H", 0.5, 0.3333, 0.2605], ["H", 0.6667, 0.6667, 0.2605], ["H", 0.8333, 0.0, 0.2605], ["H", 0.6667, 0.1667, 0.2605], ["H", 0.8333, 0.5, 0.2605], ["H", 0.0, 0.8333, 0.2605], ["H", 0.0, 0.3333, 0.2605], ["Si", 0.9438, 0.1759, 0.7709], ["Hf", 0.7206, 0.9306, 0.8819], ["O", 0.0008, 0.6635, 0.6946], ["O", 0.7639, 0.5664, 0.7997], ["N", 0.6668, 0.8457, 0.962], ["O", 0.0485, 0.3415, 0.7828], ["O", 0.3971, 0.0636, 0.8381], ["O", 0.3408, 0.6471, 0.6442], ["O", 0.976, 0.9962, 0.9651], ["O", 0.2652, 0.3476, 0.7554], ["N", 0.4466, 0.3669, 0.7966], ["Hf", 0.597, 0.6082, 0.8064], ["O", 0.0046, 0.0844, 0.7887], ["Si", 0.699, 0.9025, 0.7665], ["N", 0.6761, 0.7443, 0.9044], ["N", 0.7589, 0.0898, 0.7675], ["Hf", 0.8419, 0.8326, 0.9381], ["O", 0.0891, 0.8906, 0.8172], ["O", 0.822, 0.8917, 0.747], ["O", 0.7958, 0.2059, 0.6933], ["N", 0.1658, 0.3293, 0.9628], ["O", 0.5847, 0.2649, 0.7482], ["Hf", 0.3941, 0.8726, 0.8871], ["O", 0.4133, 0.4983, 0.9082], ["O", 0.9191, 0.3973, 0.7332], ["O", 0.6291, 0.6759, 0.6993], ["O", 0.1166, 0.4425, 0.6916], ["Hf", 0.2632, 0.8795, 0.8211], ["O", 0.586, 0.9313, 0.691], ["O", 0.3452, 0.6749, 0.9645], ["Hf", 0.4678, 0.3611, 0.7491], ["O", 0.6849, 0.8209, 0.7981], ["O", 0.431, 0.362, 0.7042], ["O", 0.938, 0.5647, 0.8479], ["O", 0.5567, 0.9128, 0.9182], ["O", 0.8345, 0.1543, 0.6408], ["O", 0.8827, 0.9019, 0.6909], ["O", 0.3158, 0.6752, 0.902], ["O", 0.9928, 0.4627, 0.9642], ["Si", 0.4606, 0.9627, 0.6799], ["Hf", 0.6021, 0.5375, 0.8821], ["O", 0.8267, 0.6699, 0.6424], ["N", 0.5299, 0.7946, 0.7494], ["Si", 0.1478, 0.8243, 0.6963], ["O", 0.1269, 0.9023, 0.7253], ["Hf", 0.0359, 0.0347, 0.8283], ["O", 0.7324, 0.4578, 0.691], ["O", 0.6851, 0.8514, 0.642], ["O", 0.6584, 0.3217, 0.6413], ["O", 0.2272, 0.764, 0.8572], ["Hf", 0.1398, 0.4321, 0.7357], ["Hf", 0.0764, 0.5683, 0.8774], ["O", 0.6524, 0.3999, 0.8471], ["Si", 0.673, 0.0005, 0.9473], ["Hf", 0.8539, 0.4964, 0.9366], ["O", 0.4198, 0.307, 0.8812], ["Hf", 0.011, 0.0034, 0.7247], ["O", 0.2895, 0.9469, 0.9108], ["O", 0.1418, 0.1368, 0.692], ["O", 0.4941, 0.1194, 0.6927], ["O", 0.9466, 0.3982, 0.9085], ["Hf", 0.2586, 0.3821, 0.7993], ["O", 0.8182, 0.1545, 0.9658], ["O", 0.9821, 0.4882, 0.643], ["Hf", 0.4727, 0.6845, 0.9322], ["O", 0.3871, 0.6025, 0.7951], ["Si", 0.376, 0.7199, 0.7716], ["O", 0.7403, 0.6635, 0.8475], ["O", 0.3047, 0.8349, 0.693], ["O", 0.4549, 0.5157, 0.8455], ["N", 0.3239, 0.1698, 0.645], ["O", 0.336, 0.1788, 0.963], ["O", 0.4706, 0.9756, 0.6436], ["O", 0.7306, 0.4982, 0.9057], ["Hf", 0.7771, 0.0058, 0.6719], ["O", 0.2223, 0.6215, 0.7555], ["O", 0.4866, 0.4809, 0.6449], ["O", 0.1565, 0.839, 0.9623], ["O", 0.8157, 0.0586, 0.9197], ["O", 0.0221, 0.8948, 0.9159], ["Si", 0.5297, 0.6607, 0.7274], ["O", 0.6936, 0.3556, 0.9631], ["Hf", 0.5121, 0.2955, 0.6725], ["Si", 0.1595, 0.0696, 0.6615], ["O", 0.0156, 0.0275, 0.6407], ["O", 0.5756, 0.5753, 0.753], ["O", 0.893, 0.008, 0.8575], ["O", 0.5444, 0.018, 0.9647], ["O", 0.178, 0.3412, 0.6423], ["Hf", 0.2643, 0.3776, 0.8717], ["O", 0.3632, 0.5635, 0.7146], ["O", 0.1483, 0.4579, 0.8558], ["O", 0.3672, 0.8446, 0.7898], ["O", 0.8404, 0.6676, 0.9623], ["N", 0.2148, 0.2326, 0.8363], ["Hf", 0.3187, 0.4886, 0.6702], ["O", 0.1422, 0.2647, 0.9077], ["O", 0.5603, 0.9222, 0.8601], ["O", 0.1381, 0.906, 0.6663], ["Hf", 0.9927, 0.2734, 0.9353], ["Si", 0.7924, 0.5494, 0.834], ["Hf", 0.8034, 0.6699, 0.6844], ["O", 0.0033, 0.1885, 0.7364], ["Hf", 0.3172, 0.3197, 0.9385], ["O", 0.052, 0.6742, 0.9155], ["Si", 0.1362, 0.8457, 0.9266], ["Hf", 0.7283, 0.2162, 0.735], ["O", 0.4802, 0.502, 0.9621], ["Hf", 0.4393, 0.2661, 0.8376], ["Hf", 0.9174, 0.4257, 0.684]]}, "definitions": "The barrier for holes is the channel's valence edge less the insulator's, and that for electrons is the insulator's conduction edge less the channel's. By our own rule, the glass's valence edge passes over one filled level for every 20 anions, which in oxides usually puts it 0.2 to 0.7 eV under the highest, and with nitrogen can put it further. Its conduction edge passes over up to as many empty levels that are spread over fewer than ten atoms.", "run_times": ["r²SCAN and HSE06 on the channel's crystal (8 atoms): 8 s on 16 vCPUs (Intel Xeon).", "melt, quench and vibrations of the glass with PET-MAD, 6 runs (105 atoms): 1,782 to 2,301 s each on 4 vCPUs (AMD EPYC).", "r²SCAN relaxation of the glass in the DFT code, 6 runs (105 atoms): 285 to 646 s each on 16 vCPUs (Intel Xeon).", "levels of the glass in the DFT code, once with HSE06 and twice with dielectric-dependent PBE0, 6 runs (105 atoms): 601 to 1,326 s each on 16 vCPUs (Intel Xeon).", "melt and quench of the insulator on the channel with PET-MAD, 10 runs (278 atoms): 1,133 to 2,535 s each on 16 vCPUs (AMD EPYC).", "r²SCAN relaxation of the stack in the DFT code, 10 runs (374 atoms): 211 to 961 s each on 16 vCPUs (Intel Xeon)."]}